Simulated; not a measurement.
{"formula": "VIr2Pd", "space_group": "Ama2", "property": "plasma frequency and Fermi velocity", "method": {"name": "r²SCAN", "program": "The DFT code and BoltzTraP2 26.3.1", "known_error": "In our tests on 28 metals, its plasma frequencies missed the measured ones by 13% in the median and were mostly too high, most of all in the magnets Fe and FeSn, at 1.7 and 2.6 times the measured."}, "notes": ["BoltzTraP2 interpolated the bands from 806 irreducible k-points. The sums over the Fermi surface are at 300 K, without spin–orbit coupling. The plasma frequency is Drude's, unscreened. All electrons are taken to have one mean free path λ, which isn't calculated. Correlations that make electrons heavier are left out."], "values": {"plasma_frequency_eV": 3.78, "rms_fermi_velocity_1e5_m_per_s": 3.24, "resistivity_times_mean_free_path_1e-16_ohm_m2": 12.6, "lowest_plasma_frequency_eV": 3.02, "highest_plasma_frequency_eV": 4.25, "resistivity_times_mean_free_path_along_best_axis_1e-16_ohm_m2": 9.96, "resistivity_times_mean_free_path_along_worst_axis_1e-16_ohm_m2": 19.2}, "structure": {"cell": {"a": 4.342, "b": 9.452, "c": 5.423}, "sites": [["V", "4b", 0.25, 0.1708, 0], ["Ir", "4b", 0.25, 0.1694, 0.4949], ["Ir", "4b", 0.25, 0.4179, 0.7469], ["Pd", "4b", 0.25, 0.4171, 0.2514]], "relaxed_in": "r²SCAN", "starting_structure": "a calculated one from the Open Quantum Materials Database"}, "ground_state": {"method": "r²SCAN", "program": "dft", "energy_above_hull_meV_per_atom": 84, "magnetic_order": "none"}, "notes_on_the_results": {"notes": ["The plasma frequency is 4.25 eV along c, 3.96 along b and 3.02 along a, with a root mean square of 3.78. On their own k-mesh, these sums have 0.72 states per eV and atom at the Fermi level.", "The resistivity times λ is 9.96 × 10⁻¹⁶ Ω m² along c, 11.7 along b and 19.2 along a, with a harmonic mean of 12.6."]}, "run_times": {"this_property": ["r²SCAN single point with band energies (8 atoms, 420 k-points, bands at 125 k-points): 24 s on 4 vCPUs (AMD EPYC).", "r²SCAN single point with band energies, 4 runs (8 atoms, 420 k-points): from 13 s (bands at 301 k-points) to 26 s (bands at 806 k-points) on 16 vCPUs, summing to 84 s.", "BoltzTraP2, band interpolation and Boltzmann transport, 3 runs (8 atoms): from 6 s (9 bands, 301 irreducible k-points) to 7 s (9 bands, 806 irreducible k-points) on 4 vCPUs (AMD EPYC), summing to 20 s.", "Together these used 25 vCPU-minutes."]}}